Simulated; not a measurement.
{"formula": "Na2Mg2P3O9N", "space_group": "P2_13", "property": "refractive index and optical absorption", "method": {"name": "r²SCAN by independent particles, moved to HSE06's gap, without excitons, local fields, phonons or spin–orbit coupling", "program": "dft", "known_error": "In our tests on 54 crystals with direct gaps over 1.2 eV, it missed the refractive index measured below the gap by 3% on average, while Abbe numbers were about a quarter too high, and absorption near the edge was often only half the measured."}, "notes": ["The onsets share the error of HSE06's gap. In our tests on 19 crystals other than halides to which it gave over 6 eV, HSE06 missed the measured gap, mostly an edge of absorption, by 0.65 eV on average, and was usually too narrow.", "The remaining notes are on the crystal's structure and ground state.", "The gap in r²SCAN is typically 20 to 30% too narrow, by our tests."], "structure": {"cell": {"a": 9.238}, "sites": [["Na", "4a", 0.0377, 0.0377, 0.0377], ["Na", "4a", 0.7942, 0.7942, 0.7942], ["Mg", "4a", 0.3983, 0.3983, 0.3983], ["Mg", "4a", 0.5768, 0.5768, 0.5768], ["P", "12b", 0.0908, 0.261, 0.3415], ["O", "12b", 0.0041, 0.1333, 0.3993], ["O", "12b", 0.0132, 0.8711, 0.222], ["O", "12b", 0.0481, 0.806, 0.8263], ["N", "4a", 0.1994, 0.1994, 0.1994]], "relaxed_in": "r²SCAN", "starting_structure": "a measured one from the Crystallography Open Database"}, "values": {"refractive_index_at_long_wavelengths": 1.59, "electronic_permittivity": 2.54, "refractive_index_at_589_nm": 1.61, "abbe_number": 78, "onset_of_direct_absorption_at_1_per_μm_eV": 7.87, "onset_above_band_gap_eV": 0.79, "onset_of_direct_absorption_at_10_per_μm_eV": 8.72, "direct_absorption_at_589_nm_per_μm": 0, "efficiency_of_an_ideal_solar_cell_0.5_μm_thick_by_direct_absorption_percent": 0.0}, "ground_state": {"method": "r²SCAN", "program": "dft", "energy_above_hull_meV_per_atom": 0, "magnetic_order": "none"}, "notes_on_the_results": {"notes": ["Every transition is moved up by 1.07 eV, which makes the least direct gap 7.08 eV, as in HSE06. That is also its band gap.", "The transition across r²SCAN's least direct gap, at Γ, is weak: its Kane energy 2|p|²/m is 0.16 eV, as a mean over polarisations. That is summed over the 3 transitions within about 0.03 eV of the lowest. The first transition at that point whose mean Kane energy is 1 eV or more lies 0.93 eV higher.", "Direct absorption that is under 1 per μm, but can still matter in a thick piece, begins at the least direct gap of 7.08 eV.", "Up to 14 eV, the mean ε₂, smoothed by 0.1 eV, has a peak of 3.7 at 11.8 eV."]}, "run_times": {"this_property": ["HSE06 single point with band energies (68 atoms, 2×2×2 k-mesh, bands at 1 k-point): 20 s on 32 vCPUs (AMD EPYC).", "r²SCAN single point with independent-particle optics (68 atoms, 3×3×3 k-mesh, 415 bands, k·p interpolation between the k-points): 42 s on 16 vCPUs (AMD EPYC).", "r²SCAN single point with independent-particle optics (68 atoms, 3×3×3 k-mesh, 1 k-point for the optics, 127 empty bands): 41 s on 16 vCPUs (AMD EPYC).", "Together these used 33 vCPU-minutes."]}}